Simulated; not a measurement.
{"material": "amorphous ZrO₂ on 4H-SiC", "family": "amorphous insulators on GaN and silicon carbide", "design": {"channel": "4H-SiC", "host": "Zr", "guest": null, "share": 0.1, "nitrogen": 0}, "what": "one periodic stack of amorphous ZrO₂ and 4H-SiC(0001), with two interfaces", "formula": "Zr31C120H24O74Si120", "method": "Quenched from the melt with the learned potential PET-MAD, and partly relaxed in r²SCAN with the channel's inner planes held. The barriers use this stack's line-up, HSE06 edges for the channel, and dielectric-dependent PBE0 edges for the vibrating glass. The channel is two mirrored halves, whose backs are capped with hydrogen and face each other across a gap.", "check_against_measurements": {"summary": "Barriers for holes were compared with 18 photoemission values from three groups, mostly of simple oxides on GaN. A change of insulator within one group's values was 0.63 eV off, against 1.03 eV for predicting no change, but among the metal oxides alone it was hardly better than predicting no change. Barriers for electrons failed the same check (1.6 eV off, no better than no change), and oxynitrides, the interface's own dipole and the other properties are unchecked.", "properties": {"barrier for holes": {"bar": "missed, with an error in a change of 0.63 eV, where 0.5 was allowed and predicting no change gives 1.03", "least_change_taken_as_resolved": "0.65 eV"}}, "failed": {"barrier for electrons": "an error in a change of 1.63 eV, against a bar of 0.50 and 1.60 for predicting no change"}}, "known_limit": "Against 12 measured cases on GaN and SiC, ten of this method's conduction edges were within about 0.8 eV, as often high as low. MgO's was about 3 eV too low, and that of an oxide of Al and Ti 1.5 eV too high. So a change in the barrier for electrons between insulators was no better than predicting none.", "caveats": ["By our own rule, a cell is partly crystallised if its cations' strongest Bragg peak is over half a perfect crystal's. Glassy ones have 0.15 to 0.4 of it, and some lie between.", "The hybrid's gaps of these glasses can miss those of real films by about 2 eV either way. Silica's is 9.9 eV against a measured 8.9 (Afanas'ev and Stesmans, 2000), and MgO's barriers on GaN are 2.3 eV for holes and 0.1 for electrons, against a measured 1.2 and 2.8 (Supardan and colleagues, 2019)."], "quench_ps": 13.8, "partly_crystallised": false, "strongest_bragg_peak_of_the_cations": 0.387, "barriers_ev": {"electrons": 0.664, "holes": 1.646}, "r2scan_gap_at_one_k_point_ev": 3.088, "largest_force_left_ev_angstrom": 0.079, "structure_from_learned_potential": {"lattice_angstrom": [[9.228, 5.328, 0.0], [-9.228, 5.328, 0.0], [0.0, 0.0, 43.823]], "sites_fractional": [["Si", 0.0037, 0.4955, 0.628], ["Si", 0.1657, 0.8325, 0.624], ["Si", 0.0036, 0.001, 0.6258], ["Si", 0.1739, 0.3326, 0.6252], ["Si", 0.3389, 0.6689, 0.6268], ["Si", 0.3344, 0.1622, 0.6268], ["Si", 0.5047, 0.5011, 0.6258], ["Si", 0.6699, 0.8326, 0.6242], ["Si", 0.5022, 0.9994, 0.6248], ["Si", 0.6693, 0.3319, 0.6264], ["Si", 0.8377, 0.6677, 0.6257], ["Si", 0.8363, 0.1647, 0.6228], ["C", 0.1681, 0.6639, 0.6128], ["C", 0.3347, 0.9985, 0.6107], ["C", 0.1704, 0.1649, 0.6111], ["C", 0.3379, 0.5021, 0.6114], ["C", 0.5029, 0.8333, 0.6109], ["C", 0.5015, 0.3313, 0.6128], ["C", 0.6704, 0.6659, 0.6109], ["C", 0.8367, 0.9985, 0.6105], ["C", 0.6688, 0.1667, 0.6107], ["C", 0.8377, 0.4988, 0.6127], ["C", 0.001, 0.8342, 0.6105], ["C", 0.0049, 0.3333, 0.6114], ["Si", 0.1665, 0.6655, 0.5686], ["Si", 0.3333, 0.0001, 0.5678], ["Si", 0.1674, 0.1661, 0.5681], ["Si", 0.3342, 0.5007, 0.5682], ["Si", 0.5001, 0.833, 0.5679], ["Si", 0.5, 0.3328, 0.5686], ["Si", 0.6672, 0.6664, 0.5679], ["Si", 0.834, 0.9995, 0.5675], ["Si", 0.6666, 0.1668, 0.5677], ["Si", 0.8343, 0.4997, 0.5686], ["Si", 0.9999, 0.8338, 0.5677], ["Si", 0.0011, 0.3341, 0.568], ["C", 0.1667, 0.5, 0.5536], ["C", 0.3333, 0.8333, 0.5536], ["C", 0.1667, 1.0, 0.5536], ["C", 0.3333, 0.3333, 0.5536], ["C", 0.5, 0.6667, 0.5536], ["C", 0.5, 0.1667, 0.5536], ["C", 0.6667, 0.5, 0.5536], ["C", 0.8333, 0.8333, 0.5536], ["C", 0.6667, 1.0, 0.5536], ["C", 0.8333, 0.3333, 0.5536], ["C", 0.0, 0.6667, 0.5536], ["C", 0.0, 0.1667, 0.5536], ["Si", 0.1667, 0.5, 0.5104], ["Si", 0.3333, 0.8333, 0.5104], ["Si", 0.1667, 1.0, 0.5104], ["Si", 0.3333, 0.3333, 0.5104], ["Si", 0.5, 0.6667, 0.5104], ["Si", 0.5, 0.1667, 0.5104], ["Si", 0.6667, 0.5, 0.5104], ["Si", 0.8333, 0.8333, 0.5104], ["Si", 0.6667, 1.0, 0.5104], ["Si", 0.8333, 0.3333, 0.5104], ["Si", 0.0, 0.6667, 0.5104], ["Si", 0.0, 0.1667, 0.5104], ["C", 0.1667, 0.6667, 0.496], ["C", 0.3333, 0.0, 0.496], ["C", 0.1667, 0.1667, 0.496], ["C", 0.3333, 0.5, 0.496], ["C", 0.5, 0.8333, 0.496], ["C", 0.5, 0.3333, 0.496], ["C", 0.6667, 0.6667, 0.496], ["C", 0.8333, 0.0, 0.496], ["C", 0.6667, 0.1667, 0.496], ["C", 0.8333, 0.5, 0.496], ["C", 0.0, 0.8333, 0.496], ["C", 0.0, 0.3333, 0.496], ["Si", 0.1667, 0.6667, 0.453], ["Si", 0.3333, 0.0, 0.453], ["Si", 0.1667, 0.1667, 0.453], ["Si", 0.3333, 0.5, 0.453], ["Si", 0.5, 0.8333, 0.453], ["Si", 0.5, 0.3333, 0.453], ["Si", 0.6667, 0.6667, 0.453], ["Si", 0.8333, 0.0, 0.453], ["Si", 0.6667, 0.1667, 0.453], ["Si", 0.8333, 0.5, 0.453], ["Si", 0.0, 0.8333, 0.453], ["Si", 0.0, 0.3333, 0.453], ["C", 1.0, 0.5, 0.4387], ["C", 0.1667, 0.8333, 0.4387], ["C", 0.0, 0.0, 0.4387], ["C", 0.1667, 0.3333, 0.4387], ["C", 0.3333, 0.6667, 0.4387], ["C", 0.3333, 0.1667, 0.4387], ["C", 0.5, 0.5, 0.4387], ["C", 0.6667, 0.8333, 0.4387], ["C", 0.5, 1.0, 0.4387], ["C", 0.6667, 0.3333, 0.4387], ["C", 0.8333, 0.6667, 0.4387], ["C", 0.8333, 0.1667, 0.4387], ["Si", 1.0, 0.5, 0.3955], ["Si", 0.1667, 0.8333, 0.3955], ["Si", 0.0, 0.0, 0.3955], ["Si", 0.1667, 0.3333, 0.3955], ["Si", 0.3333, 0.6667, 0.3955], ["Si", 0.3333, 0.1667, 0.3955], ["Si", 0.5, 0.5, 0.3955], ["Si", 0.6667, 0.8333, 0.3955], ["Si", 0.5, 1.0, 0.3955], ["Si", 0.6667, 0.3333, 0.3955], ["Si", 0.8333, 0.6667, 0.3955], ["Si", 0.8333, 0.1667, 0.3955], ["C", 0.1667, 0.6667, 0.3811], ["C", 0.3333, 0.0, 0.3811], ["C", 0.1667, 0.1667, 0.3811], ["C", 0.3333, 0.5, 0.3811], ["C", 0.5, 0.8333, 0.3811], ["C", 0.5, 0.3333, 0.3811], ["C", 0.6667, 0.6667, 0.3811], ["C", 0.8333, 0.0, 0.3811], ["C", 0.6667, 0.1667, 0.3811], ["C", 0.8333, 0.5, 0.3811], ["C", 0.0, 0.8333, 0.3811], ["C", 0.0, 0.3333, 0.3811], ["H", 0.1667, 0.6667, 0.3567], ["H", 0.3333, 0.0, 0.3567], ["H", 0.1667, 0.1667, 0.3567], ["H", 0.3333, 0.5, 0.3567], ["H", 0.5, 0.8333, 0.3567], ["H", 0.5, 0.3333, 0.3567], ["H", 0.6667, 0.6667, 0.3567], ["H", 0.8333, 0.0, 0.3567], ["H", 0.6667, 0.1667, 0.3567], ["H", 0.8333, 0.5, 0.3567], ["H", 0.0, 0.8333, 0.3567], ["H", 0.0, 0.3333, 0.3567], ["Si", 0.9994, 0.5006, 0.0014], ["Si", 0.1598, 0.8297, 0.998], ["Si", 0.9997, 0.9974, 0.0008], ["Si", 0.1647, 0.3357, 0.9997], ["Si", 0.3369, 0.6696, 1.0], ["Si", 0.3336, 0.1674, 0.9987], ["Si", 0.4975, 0.502, 0.0011], ["Si", 0.6689, 0.8381, 0.9996], ["Si", 0.4961, 0.9996, 0.9996], ["Si", 0.6634, 0.3342, 0.9987], ["Si", 0.8299, 0.6644, 0.9999], ["Si", 0.8334, 0.1662, 0.9994], ["C", 0.1685, 0.6684, 0.0136], ["C", 0.3289, 0.9979, 0.0132], ["C", 0.1668, 0.1681, 0.0132], ["C", 0.3314, 0.5012, 0.0147], ["C", 0.5015, 0.8362, 0.0141], ["C", 0.4988, 0.3346, 0.0142], ["C", 0.6657, 0.6693, 0.0139], ["C", 0.8339, 0.0015, 0.0144], ["C", 0.6652, 0.1671, 0.0128], ["C", 0.8302, 0.4986, 0.0143], ["C", 0.9969, 0.8301, 0.0145], ["C", 0.9978, 0.3321, 0.0146], ["Si", 0.1674, 0.6675, 0.0571], ["Si", 0.3321, 0.9993, 0.0568], ["Si", 0.167, 0.1671, 0.0569], ["Si", 0.3327, 0.5001, 0.0576], ["Si", 0.5003, 0.8339, 0.0573], ["Si", 0.4999, 0.3334, 0.0573], ["Si", 0.6668, 0.6675, 0.0573], ["Si", 0.8333, 0.0003, 0.0575], ["Si", 0.6665, 0.167, 0.0569], ["Si", 0.8324, 0.4996, 0.0574], ["Si", 0.9996, 0.8325, 0.0574], ["Si", 0.9995, 0.3327, 0.0575], ["C", 0.1667, 0.5, 0.0717], ["C", 0.3333, 0.8333, 0.0717], ["C", 0.1667, 1.0, 0.0717], ["C", 0.3333, 0.3333, 0.0717], ["C", 0.5, 0.6667, 0.0717], ["C", 0.5, 0.1667, 0.0717], ["C", 0.6667, 0.5, 0.0717], ["C", 0.8333, 0.8333, 0.0717], ["C", 0.6667, 1.0, 0.0717], ["C", 0.8333, 0.3333, 0.0717], ["C", 0.0, 0.6667, 0.0717], ["C", 0.0, 0.1667, 0.0717], ["Si", 0.1667, 0.5, 0.1149], ["Si", 0.3333, 0.8333, 0.1149], ["Si", 0.1667, 1.0, 0.1149], ["Si", 0.3333, 0.3333, 0.1149], ["Si", 0.5, 0.6667, 0.1149], ["Si", 0.5, 0.1667, 0.1149], ["Si", 0.6667, 0.5, 0.1149], ["Si", 0.8333, 0.8333, 0.1149], ["Si", 0.6667, 1.0, 0.1149], ["Si", 0.8333, 0.3333, 0.1149], ["Si", 0.0, 0.6667, 0.1149], ["Si", 0.0, 0.1667, 0.1149], ["C", 0.1667, 0.6667, 0.1293], ["C", 0.3333, 0.0, 0.1293], ["C", 0.1667, 0.1667, 0.1293], ["C", 0.3333, 0.5, 0.1293], ["C", 0.5, 0.8333, 0.1293], ["C", 0.5, 0.3333, 0.1293], ["C", 0.6667, 0.6667, 0.1293], ["C", 0.8333, 0.0, 0.1293], ["C", 0.6667, 0.1667, 0.1293], ["C", 0.8333, 0.5, 0.1293], ["C", 0.0, 0.8333, 0.1293], ["C", 0.0, 0.3333, 0.1293], ["Si", 0.1667, 0.6667, 0.1724], ["Si", 0.3333, 0.0, 0.1724], ["Si", 0.1667, 0.1667, 0.1724], ["Si", 0.3333, 0.5, 0.1724], ["Si", 0.5, 0.8333, 0.1724], ["Si", 0.5, 0.3333, 0.1724], ["Si", 0.6667, 0.6667, 0.1724], ["Si", 0.8333, 0.0, 0.1724], ["Si", 0.6667, 0.1667, 0.1724], ["Si", 0.8333, 0.5, 0.1724], ["Si", 0.0, 0.8333, 0.1724], ["Si", 0.0, 0.3333, 0.1724], ["C", 1.0, 0.5, 0.1866], ["C", 0.1667, 0.8333, 0.1866], ["C", 0.0, 0.0, 0.1866], ["C", 0.1667, 0.3333, 0.1866], ["C", 0.3333, 0.6667, 0.1866], ["C", 0.3333, 0.1667, 0.1866], ["C", 0.5, 0.5, 0.1866], ["C", 0.6667, 0.8333, 0.1866], ["C", 0.5, 1.0, 0.1866], ["C", 0.6667, 0.3333, 0.1866], ["C", 0.8333, 0.6667, 0.1866], ["C", 0.8333, 0.1667, 0.1866], ["Si", 1.0, 0.5, 0.2298], ["Si", 0.1667, 0.8333, 0.2298], ["Si", 0.0, 0.0, 0.2298], ["Si", 0.1667, 0.3333, 0.2298], ["Si", 0.3333, 0.6667, 0.2298], ["Si", 0.3333, 0.1667, 0.2298], ["Si", 0.5, 0.5, 0.2298], ["Si", 0.6667, 0.8333, 0.2298], ["Si", 0.5, 1.0, 0.2298], ["Si", 0.6667, 0.3333, 0.2298], ["Si", 0.8333, 0.6667, 0.2298], ["Si", 0.8333, 0.1667, 0.2298], ["C", 0.1667, 0.6667, 0.2442], ["C", 0.3333, 0.0, 0.2442], ["C", 0.1667, 0.1667, 0.2442], ["C", 0.3333, 0.5, 0.2442], ["C", 0.5, 0.8333, 0.2442], ["C", 0.5, 0.3333, 0.2442], ["C", 0.6667, 0.6667, 0.2442], ["C", 0.8333, 0.0, 0.2442], ["C", 0.6667, 0.1667, 0.2442], ["C", 0.8333, 0.5, 0.2442], ["C", 0.0, 0.8333, 0.2442], ["C", 0.0, 0.3333, 0.2442], ["H", 0.1667, 0.6667, 0.2686], ["H", 0.3333, 0.0, 0.2686], ["H", 0.1667, 0.1667, 0.2686], ["H", 0.3333, 0.5, 0.2686], ["H", 0.5, 0.8333, 0.2686], ["H", 0.5, 0.3333, 0.2686], ["H", 0.6667, 0.6667, 0.2686], ["H", 0.8333, 0.0, 0.2686], ["H", 0.6667, 0.1667, 0.2686], ["H", 0.8333, 0.5, 0.2686], ["H", 0.0, 0.8333, 0.2686], ["H", 0.0, 0.3333, 0.2686], ["O", 0.2802, 0.2631, 0.7387], ["O", 0.3623, 0.6788, 0.9621], ["O", 0.5166, 0.5169, 0.6631], ["Zr", 0.1312, 0.5428, 0.7114], ["O", 0.6031, 0.3309, 0.9019], ["O", 0.6561, 0.3113, 0.7724], ["O", 0.8697, 0.871, 0.8294], ["O", 0.1332, 0.8131, 0.961], ["O", 0.729, 0.1135, 0.716], ["O", 0.8534, 0.0912, 0.8514], ["O", 0.4332, 0.447, 0.9081], ["Zr", 0.1872, 0.0429, 0.7634], ["O", 0.3497, 0.0442, 0.7828], ["O", 0.8523, 0.6789, 0.6627], ["Zr", 0.1531, 0.0102, 0.8718], ["O", 0.4696, 0.005, 0.8406], ["Zr", 0.7221, 0.7533, 0.8646], ["Zr", 0.3154, 0.4995, 0.9322], ["O", 0.3251, 0.1448, 0.6647], ["O", 0.7494, 0.6679, 0.9059], ["O", 0.1568, 0.7345, 0.7124], ["O", 0.9983, 0.484, 0.8571], ["Zr", 0.5322, 0.179, 0.8069], ["O", 0.884, 0.5152, 0.9143], ["Zr", 0.8214, 0.0013, 0.6938], ["Zr", 0.9887, 0.7802, 0.6968], ["O", 0.9196, 0.4248, 0.726], ["O", 0.3488, 0.1686, 0.9618], ["O", 0.7847, 0.9395, 0.7702], ["Zr", 0.5218, 0.8554, 0.9311], ["O", 0.9967, 0.4979, 0.9646], ["O", 0.9942, 0.2881, 0.8142], ["Zr", 0.9056, 0.0593, 0.8061], ["O", 0.5384, 0.0214, 0.9054], ["O", 0.8416, 0.1651, 0.961], ["Zr", 0.1344, 0.4922, 0.8057], ["O", 0.6043, 0.8558, 0.8452], ["O", 0.8271, 0.6221, 0.8506], ["Zr", 0.8268, 0.4916, 0.7626], ["O", 0.6188, 0.0395, 0.7922], ["Zr", 0.94, 0.3499, 0.932], ["O", 0.6955, 0.2589, 0.8422], ["Zr", 0.8812, 0.0019, 0.9299], ["O", 0.5486, 0.5821, 0.8516], ["O", 0.9828, 0.9136, 0.9024], ["O", 0.6988, 0.9009, 0.9017], ["Zr", 0.5908, 0.9561, 0.7497], ["O", 0.0038, 0.1801, 0.7098], ["O", 0.638, 0.8346, 0.7185], ["O", 0.3522, 0.6782, 0.6644], ["O", 0.1655, 0.2006, 0.86], ["O", 0.8356, 0.1595, 0.6604], ["Zr", 0.4704, 0.1489, 0.9288], ["O", 0.8213, 0.2601, 0.892], ["O", 0.2162, 0.4624, 0.8521], ["Zr", 0.7895, 0.4326, 0.8708], ["O", 0.9861, 0.5673, 0.7946], ["O", 0.4343, 0.9649, 0.7272], ["O", 0.1283, 0.4628, 0.9073], ["O", 0.0027, 0.0065, 0.6638], ["Zr", 0.019, 0.2851, 0.8666], ["Zr", 0.4633, 0.8414, 0.8147], ["Zr", 0.961, 0.7443, 0.8138], ["O", 0.1653, 0.3537, 0.9623], ["O", 0.002, 0.4738, 0.6669], ["O", 0.5527, 0.5803, 0.7358], ["O", 0.7615, 0.6214, 0.7846], ["O", 0.8943, 0.8824, 0.7164], ["O", 0.4641, 0.7646, 0.7724], ["Zr", 0.3512, 0.4669, 0.7544], ["O", 0.1781, 0.0005, 0.7138], ["Zr", 0.3326, 0.9617, 0.6907], ["Zr", 0.6568, 0.0661, 0.8656], ["O", 0.8434, 0.6282, 0.7271], ["O", 0.4908, 0.9956, 0.9615], ["Zr", 0.1813, 0.1928, 0.6948], ["O", 0.4928, 0.5087, 0.9635], ["O", 0.8174, 0.6519, 0.9623], ["O", 0.672, 0.8338, 0.6619], ["O", 0.1711, 0.5012, 0.7586], ["Zr", 0.3685, 0.3994, 0.8431], ["Zr", 0.7586, 0.7499, 0.7505], ["O", 0.1337, 0.7657, 0.8944], ["O", 0.3074, 0.5175, 0.7109], ["Zr", 0.5047, 0.6548, 0.691], ["Zr", 0.9839, 0.7334, 0.9267], ["O", 0.651, 0.3332, 0.9608], ["O", 0.6785, 0.3257, 0.6641], ["O", 0.188, 0.327, 0.6619], ["O", 0.992, 0.9839, 0.9638], ["O", 0.998, 0.1904, 0.9112], ["O", 0.4941, 0.0008, 0.6618], ["O", 0.3822, 0.6933, 0.9033], ["O", 0.3167, 0.0829, 0.8988], ["Zr", 0.809, 0.2933, 0.6904], ["Zr", 0.1995, 0.6408, 0.875], ["O", 0.0119, 0.8474, 0.7714], ["O", 0.099, 0.1217, 0.7917], ["O", 0.3262, 0.4601, 0.8005], ["O", 0.1343, 0.8882, 0.8364], ["O", 0.4351, 0.2727, 0.8275], ["Zr", 0.6319, 0.4945, 0.931], ["O", 0.1572, 0.8347, 0.6614], ["O", 0.2591, 0.6974, 0.8293], ["O", 0.6769, 0.8578, 0.9615]]}, "structure_after_r2scan": {"lattice_angstrom": [[9.228, 5.328, 0.0], [-9.228, 5.328, 0.0], [0.0, 0.0, 43.823]], "sites_fractional": [["Si", 0.0015, 0.4953, 0.6281], ["Si", 0.1638, 0.8325, 0.6243], ["Si", 0.0008, 0.0006, 0.6258], ["Si", 0.1716, 0.3333, 0.625], ["Si", 0.3373, 0.6688, 0.6264], ["Si", 0.3326, 0.163, 0.6266], ["Si", 0.5024, 0.5012, 0.6258], ["Si", 0.6677, 0.8325, 0.6243], ["Si", 0.4996, 0.9991, 0.6249], ["Si", 0.6671, 0.332, 0.6262], ["Si", 0.8359, 0.6677, 0.6258], ["Si", 0.8335, 0.1645, 0.6229], ["C", 0.1664, 0.6642, 0.6129], ["C", 0.3327, 0.9986, 0.6108], ["C", 0.1682, 0.1651, 0.6112], ["C", 0.336, 0.5018, 0.6112], ["C", 0.5015, 0.8338, 0.6108], ["C", 0.4999, 0.3318, 0.6127], ["C", 0.6688, 0.666, 0.611], ["C", 0.8344, 0.9986, 0.6105], ["C", 0.6665, 0.1664, 0.6107], ["C", 0.8358, 0.4991, 0.6127], ["C", 0.9994, 0.8341, 0.6107], ["C", 0.0025, 0.3328, 0.6114], ["Si", 0.1662, 0.6654, 0.5687], ["Si", 0.333, 1.0, 0.5679], ["Si", 0.167, 0.1659, 0.5681], ["Si", 0.334, 0.5006, 0.5682], ["Si", 0.5, 0.8332, 0.5679], ["Si", 0.4997, 0.3329, 0.5686], ["Si", 0.667, 0.6664, 0.568], ["Si", 0.8336, 0.9994, 0.5676], ["Si", 0.6662, 0.1666, 0.5678], ["Si", 0.8341, 0.4998, 0.5687], ["Si", 0.9997, 0.8338, 0.5678], ["Si", 0.0007, 0.3339, 0.5681], ["C", 0.1667, 0.5, 0.5536], ["C", 0.3333, 0.8333, 0.5536], ["C", 0.1667, 1.0, 0.5536], ["C", 0.3333, 0.3333, 0.5536], ["C", 0.5, 0.6667, 0.5536], ["C", 0.5, 0.1667, 0.5536], ["C", 0.6667, 0.5, 0.5536], ["C", 0.8333, 0.8333, 0.5536], ["C", 0.6667, 1.0, 0.5536], ["C", 0.8333, 0.3333, 0.5536], ["C", 0.0, 0.6667, 0.5536], ["C", 0.0, 0.1667, 0.5536], ["Si", 0.1667, 0.5, 0.5104], ["Si", 0.3333, 0.8333, 0.5104], ["Si", 0.1667, 1.0, 0.5104], ["Si", 0.3333, 0.3333, 0.5104], ["Si", 0.5, 0.6667, 0.5104], ["Si", 0.5, 0.1667, 0.5104], ["Si", 0.6667, 0.5, 0.5104], ["Si", 0.8333, 0.8333, 0.5104], ["Si", 0.6667, 1.0, 0.5104], ["Si", 0.8333, 0.3333, 0.5104], ["Si", 0.0, 0.6667, 0.5104], ["Si", 0.0, 0.1667, 0.5104], ["C", 0.1667, 0.6667, 0.496], ["C", 0.3333, 0.0, 0.496], ["C", 0.1667, 0.1667, 0.496], ["C", 0.3333, 0.5, 0.496], ["C", 0.5, 0.8333, 0.496], ["C", 0.5, 0.3333, 0.496], ["C", 0.6667, 0.6667, 0.496], ["C", 0.8333, 0.0, 0.496], ["C", 0.6667, 0.1667, 0.496], ["C", 0.8333, 0.5, 0.496], ["C", 0.0, 0.8333, 0.496], ["C", 0.0, 0.3333, 0.496], ["Si", 0.1667, 0.6667, 0.453], ["Si", 0.3333, 0.0, 0.453], ["Si", 0.1667, 0.1667, 0.453], ["Si", 0.3333, 0.5, 0.453], ["Si", 0.5, 0.8333, 0.453], ["Si", 0.5, 0.3333, 0.453], ["Si", 0.6667, 0.6667, 0.453], ["Si", 0.8333, 0.0, 0.453], ["Si", 0.6667, 0.1667, 0.453], ["Si", 0.8333, 0.5, 0.453], ["Si", 0.0, 0.8333, 0.453], ["Si", 0.0, 0.3333, 0.453], ["C", 1.0, 0.5, 0.4387], ["C", 0.1667, 0.8333, 0.4387], ["C", 0.0, 0.0, 0.4387], ["C", 0.1667, 0.3333, 0.4387], ["C", 0.3333, 0.6667, 0.4387], ["C", 0.3333, 0.1667, 0.4387], ["C", 0.5, 0.5, 0.4387], ["C", 0.6667, 0.8333, 0.4387], ["C", 0.5, 1.0, 0.4387], ["C", 0.6667, 0.3333, 0.4387], ["C", 0.8333, 0.6667, 0.4387], ["C", 0.8333, 0.1667, 0.4387], ["Si", 1.0, 0.5, 0.3955], ["Si", 0.1667, 0.8333, 0.3955], ["Si", 0.0, 0.0, 0.3955], ["Si", 0.1667, 0.3333, 0.3955], ["Si", 0.3333, 0.6667, 0.3955], ["Si", 0.3333, 0.1667, 0.3955], ["Si", 0.5, 0.5, 0.3955], ["Si", 0.6667, 0.8333, 0.3955], ["Si", 0.5, 1.0, 0.3955], ["Si", 0.6667, 0.3333, 0.3955], ["Si", 0.8333, 0.6667, 0.3955], ["Si", 0.8333, 0.1667, 0.3955], ["C", 0.1667, 0.6667, 0.3811], ["C", 0.3333, 0.0, 0.3811], ["C", 0.1667, 0.1667, 0.3811], ["C", 0.3333, 0.5, 0.3811], ["C", 0.5, 0.8333, 0.3811], ["C", 0.5, 0.3333, 0.3811], ["C", 0.6667, 0.6667, 0.3811], ["C", 0.8333, 0.0, 0.3811], ["C", 0.6667, 0.1667, 0.3811], ["C", 0.8333, 0.5, 0.3811], ["C", 0.0, 0.8333, 0.3811], ["C", 0.0, 0.3333, 0.3811], ["H", 0.1667, 0.6667, 0.3567], ["H", 0.3333, 0.0, 0.3567], ["H", 0.1667, 0.1667, 0.3567], ["H", 0.3333, 0.5, 0.3567], ["H", 0.5, 0.8333, 0.3567], ["H", 0.5, 0.3333, 0.3567], ["H", 0.6667, 0.6667, 0.3567], ["H", 0.8333, 0.0, 0.3567], ["H", 0.6667, 0.1667, 0.3567], ["H", 0.8333, 0.5, 0.3567], ["H", 0.0, 0.8333, 0.3567], ["H", 0.0, 0.3333, 0.3567], ["Si", 0.9984, 0.5015, 0.0009], ["Si", 0.1649, 0.8323, 1.0], ["Si", 0.9994, 0.9963, 0.0004], ["Si", 0.1634, 0.3359, 0.9989], ["Si", 0.3364, 0.669, 0.9995], ["Si", 0.3326, 0.1671, 0.9994], ["Si", 0.496, 0.4989, 0.9993], ["Si", 0.6671, 0.8376, 0.9995], ["Si", 0.4962, 0.0005, 0.0], ["Si", 0.6636, 0.3328, 0.9992], ["Si", 0.8321, 0.667, 0.0007], ["Si", 0.8329, 0.1645, 0.0003], ["C", 0.1683, 0.667, 0.0138], ["C", 0.3308, 1.0, 0.0143], ["C", 0.1653, 0.1681, 0.0129], ["C", 0.3317, 0.5002, 0.0138], ["C", 0.5004, 0.8358, 0.0141], ["C", 0.4986, 0.3344, 0.014], ["C", 0.664, 0.6677, 0.0131], ["C", 0.8338, 0.9997, 0.0145], ["C", 0.6658, 0.1666, 0.0133], ["C", 0.8304, 0.4995, 0.0144], ["C", 0.999, 0.8314, 0.015], ["C", 0.9975, 0.3331, 0.0144], ["Si", 0.1673, 0.6668, 0.0572], ["Si", 0.3327, 0.9998, 0.0573], ["Si", 0.1665, 0.1671, 0.0568], ["Si", 0.3329, 0.4998, 0.0571], ["Si", 0.5, 0.8338, 0.0573], ["Si", 0.4998, 0.3337, 0.0571], ["Si", 0.6659, 0.6668, 0.057], ["Si", 0.8333, 0.9998, 0.0575], ["Si", 0.6665, 0.1668, 0.057], ["Si", 0.8324, 0.4996, 0.0574], ["Si", 0.9999, 0.8328, 0.0577], ["Si", 0.9996, 0.333, 0.0574], ["C", 0.1667, 0.5, 0.0717], ["C", 0.3333, 0.8333, 0.0717], ["C", 0.1667, 1.0, 0.0717], ["C", 0.3333, 0.3333, 0.0717], ["C", 0.5, 0.6667, 0.0717], ["C", 0.5, 0.1667, 0.0717], ["C", 0.6667, 0.5, 0.0717], ["C", 0.8333, 0.8333, 0.0717], ["C", 0.6667, 1.0, 0.0717], ["C", 0.8333, 0.3333, 0.0717], ["C", 0.0, 0.6667, 0.0717], ["C", 0.0, 0.1667, 0.0717], ["Si", 0.1667, 0.5, 0.1149], ["Si", 0.3333, 0.8333, 0.1149], ["Si", 0.1667, 1.0, 0.1149], ["Si", 0.3333, 0.3333, 0.1149], ["Si", 0.5, 0.6667, 0.1149], ["Si", 0.5, 0.1667, 0.1149], ["Si", 0.6667, 0.5, 0.1149], ["Si", 0.8333, 0.8333, 0.1149], ["Si", 0.6667, 1.0, 0.1149], ["Si", 0.8333, 0.3333, 0.1149], ["Si", 0.0, 0.6667, 0.1149], ["Si", 0.0, 0.1667, 0.1149], ["C", 0.1667, 0.6667, 0.1293], ["C", 0.3333, 0.0, 0.1293], ["C", 0.1667, 0.1667, 0.1293], ["C", 0.3333, 0.5, 0.1293], ["C", 0.5, 0.8333, 0.1293], ["C", 0.5, 0.3333, 0.1293], ["C", 0.6667, 0.6667, 0.1293], ["C", 0.8333, 0.0, 0.1293], ["C", 0.6667, 0.1667, 0.1293], ["C", 0.8333, 0.5, 0.1293], ["C", 0.0, 0.8333, 0.1293], ["C", 0.0, 0.3333, 0.1293], ["Si", 0.1667, 0.6667, 0.1724], ["Si", 0.3333, 0.0, 0.1724], ["Si", 0.1667, 0.1667, 0.1724], ["Si", 0.3333, 0.5, 0.1724], ["Si", 0.5, 0.8333, 0.1724], ["Si", 0.5, 0.3333, 0.1724], ["Si", 0.6667, 0.6667, 0.1724], ["Si", 0.8333, 0.0, 0.1724], ["Si", 0.6667, 0.1667, 0.1724], ["Si", 0.8333, 0.5, 0.1724], ["Si", 0.0, 0.8333, 0.1724], ["Si", 0.0, 0.3333, 0.1724], ["C", 1.0, 0.5, 0.1866], ["C", 0.1667, 0.8333, 0.1866], ["C", 0.0, 0.0, 0.1866], ["C", 0.1667, 0.3333, 0.1866], ["C", 0.3333, 0.6667, 0.1866], ["C", 0.3333, 0.1667, 0.1866], ["C", 0.5, 0.5, 0.1866], ["C", 0.6667, 0.8333, 0.1866], ["C", 0.5, 1.0, 0.1866], ["C", 0.6667, 0.3333, 0.1866], ["C", 0.8333, 0.6667, 0.1866], ["C", 0.8333, 0.1667, 0.1866], ["Si", 1.0, 0.5, 0.2298], ["Si", 0.1667, 0.8333, 0.2298], ["Si", 0.0, 0.0, 0.2298], ["Si", 0.1667, 0.3333, 0.2298], ["Si", 0.3333, 0.6667, 0.2298], ["Si", 0.3333, 0.1667, 0.2298], ["Si", 0.5, 0.5, 0.2298], ["Si", 0.6667, 0.8333, 0.2298], ["Si", 0.5, 1.0, 0.2298], ["Si", 0.6667, 0.3333, 0.2298], ["Si", 0.8333, 0.6667, 0.2298], ["Si", 0.8333, 0.1667, 0.2298], ["C", 0.1667, 0.6667, 0.2442], ["C", 0.3333, 0.0, 0.2442], ["C", 0.1667, 0.1667, 0.2442], ["C", 0.3333, 0.5, 0.2442], ["C", 0.5, 0.8333, 0.2442], ["C", 0.5, 0.3333, 0.2442], ["C", 0.6667, 0.6667, 0.2442], ["C", 0.8333, 0.0, 0.2442], ["C", 0.6667, 0.1667, 0.2442], ["C", 0.8333, 0.5, 0.2442], ["C", 0.0, 0.8333, 0.2442], ["C", 0.0, 0.3333, 0.2442], ["H", 0.1667, 0.6667, 0.2686], ["H", 0.3333, 0.0, 0.2686], ["H", 0.1667, 0.1667, 0.2686], ["H", 0.3333, 0.5, 0.2686], ["H", 0.5, 0.8333, 0.2686], ["H", 0.5, 0.3333, 0.2686], ["H", 0.6667, 0.6667, 0.2686], ["H", 0.8333, 0.0, 0.2686], ["H", 0.6667, 0.1667, 0.2686], ["H", 0.8333, 0.5, 0.2686], ["H", 0.0, 0.8333, 0.2686], ["H", 0.0, 0.3333, 0.2686], ["O", 0.2729, 0.2677, 0.7373], ["O", 0.3604, 0.6776, 0.9618], ["O", 0.511, 0.5162, 0.6631], ["Zr", 0.1229, 0.5439, 0.7122], ["O", 0.5927, 0.3409, 0.9033], ["O", 0.6483, 0.32, 0.7759], ["O", 0.8741, 0.8825, 0.832], ["O", 0.1552, 0.8256, 0.9628], ["O", 0.721, 0.1138, 0.716], ["O", 0.8381, 0.0986, 0.8521], ["O", 0.3607, 0.4085, 0.8966], ["Zr", 0.1777, 0.0516, 0.7626], ["O", 0.3389, 0.0629, 0.784], ["O", 0.8491, 0.679, 0.663], ["Zr", 0.1361, 0.0107, 0.8712], ["O", 0.4609, 0.003, 0.8412], ["Zr", 0.7021, 0.7461, 0.8636], ["Zr", 0.3137, 0.4934, 0.9296], ["O", 0.3218, 0.1473, 0.6646], ["O", 0.6712, 0.6608, 0.9063], ["O", 0.1469, 0.7346, 0.7127], ["O", 0.989, 0.4924, 0.8591], ["Zr", 0.5192, 0.182, 0.8094], ["O", 0.8644, 0.5495, 0.914], ["Zr", 0.8126, 0.001, 0.6939], ["Zr", 0.9821, 0.7839, 0.6971], ["O", 0.9086, 0.4256, 0.7263], ["O", 0.3427, 0.1688, 0.9625], ["O", 0.7719, 0.9395, 0.7727], ["Zr", 0.5115, 0.8565, 0.9319], ["O", 0.991, 0.5001, 0.9638], ["O", 0.98, 0.2917, 0.815], ["Zr", 0.9005, 0.0634, 0.8076], ["O", 0.5121, 0.0168, 0.9056], ["O", 0.8423, 0.1592, 0.9622], ["Zr", 0.1287, 0.4918, 0.8056], ["O", 0.6, 0.8613, 0.8457], ["O", 0.8106, 0.6235, 0.8515], ["Zr", 0.8194, 0.4954, 0.7635], ["O", 0.5971, 0.0399, 0.7915], ["Zr", 0.9433, 0.3406, 0.9341], ["O", 0.6851, 0.2594, 0.8447], ["Zr", 0.8707, 0.9963, 0.9304], ["O", 0.5352, 0.5868, 0.8457], ["O", 0.9646, 0.8986, 0.9029], ["O", 0.6916, 0.9266, 0.9029], ["Zr", 0.5792, 0.9583, 0.7494], ["O", 0.9964, 0.1831, 0.7089], ["O", 0.6304, 0.8373, 0.7189], ["O", 0.3516, 0.678, 0.6639], ["O", 0.1318, 0.1869, 0.8568], ["O", 0.8286, 0.1585, 0.6605], ["Zr", 0.4585, 0.1536, 0.9284], ["O", 0.818, 0.2727, 0.8956], ["O", 0.2004, 0.4603, 0.8518], ["Zr", 0.7831, 0.4379, 0.8713], ["O", 0.9794, 0.5723, 0.7951], ["O", 0.4239, 0.9726, 0.728], ["O", 0.1218, 0.4653, 0.9079], ["O", 0.997, 0.005, 0.6639], ["Zr", 0.0065, 0.2868, 0.8671], ["Zr", 0.4579, 0.8417, 0.8147], ["Zr", 0.9542, 0.747, 0.8145], ["O", 0.1585, 0.3546, 0.9614], ["O", 0.9969, 0.4731, 0.6669], ["O", 0.5467, 0.5822, 0.7365], ["O", 0.7569, 0.628, 0.7857], ["O", 0.8876, 0.887, 0.7172], ["O", 0.4535, 0.7647, 0.7721], ["Zr", 0.3432, 0.4699, 0.7552], ["O", 0.1693, 0.0019, 0.7135], ["Zr", 0.3276, 0.9673, 0.6904], ["Zr", 0.6432, 0.0642, 0.8675], ["O", 0.8391, 0.636, 0.7284], ["O", 0.4893, 0.9993, 0.9622], ["Zr", 0.1742, 0.1946, 0.6941], ["O", 0.4905, 0.498, 0.9609], ["O", 0.8293, 0.6646, 0.963], ["O", 0.6687, 0.8335, 0.662], ["O", 0.1595, 0.4996, 0.7584], ["Zr", 0.3561, 0.3966, 0.848], ["Zr", 0.7505, 0.754, 0.7514], ["O", 0.1426, 0.7685, 0.8975], ["O", 0.3038, 0.527, 0.7117], ["Zr", 0.4998, 0.6546, 0.6909], ["Zr", 0.0096, 0.7585, 0.9298], ["O", 0.6541, 0.3316, 0.9615], ["O", 0.6741, 0.3253, 0.6639], ["O", 0.1849, 0.3307, 0.6618], ["O", 0.9898, 0.9761, 0.9634], ["O", 0.9904, 0.1849, 0.9114], ["O", 0.4883, 0.999, 0.6621], ["O", 0.38, 0.6907, 0.903], ["O", 0.2941, 0.0855, 0.9003], ["Zr", 0.8039, 0.2941, 0.6902], ["Zr", 0.1975, 0.6421, 0.8749], ["O", 0.0065, 0.8556, 0.7735], ["O", 0.0887, 0.1339, 0.7893], ["O", 0.3101, 0.4546, 0.8004], ["O", 0.1271, 0.8791, 0.8389], ["O", 0.4201, 0.2642, 0.8338], ["Zr", 0.6636, 0.5105, 0.9331], ["O", 0.1544, 0.8364, 0.6617], ["O", 0.2547, 0.6967, 0.8293], ["O", 0.6723, 0.8581, 0.9615]]}, "definitions": "The barrier for holes is the channel's valence edge less the insulator's, and that for electrons is the insulator's conduction edge less the channel's. By our own rule, the glass's valence edge passes over one filled level for every 20 anions, which in oxides usually puts it 0.2 to 0.7 eV under the highest, and with nitrogen can put it further. Its conduction edge passes over up to as many empty levels that are spread over fewer than ten atoms.", "run_times": ["r²SCAN and HSE06 on the channel's crystal (8 atoms): 8 s on 16 vCPUs (Intel Xeon).", "melt, quench and vibrations of the glass with PET-MAD, 6 runs (99 atoms): 888 to 1,535 s each on 4 vCPUs (AMD EPYC, Intel Xeon).", "r²SCAN relaxation of the glass in the DFT code, 6 runs (99 atoms): 70 to 394 s each on 16 vCPUs (AMD EPYC, Intel Xeon).", "levels of the glass in the DFT code, once with HSE06 and twice with dielectric-dependent PBE0, 6 runs (99 atoms): 195 to 486 s each on 16 vCPUs (AMD EPYC, Intel Xeon).", "melt and quench of the insulator on the channel with PET-MAD, 10 runs (273 atoms): 609 to 1,631 s each on 16 vCPUs (AMD EPYC, Intel Xeon).", "r²SCAN relaxation of the stack in the DFT code, 10 runs (369 atoms): 152 to 483 s each on 16 vCPUs (AMD EPYC, Intel Xeon)."]}